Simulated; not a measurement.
{"formula": "BaCrO4", "space_group": "Pnma", "property": "the elastic constants, and the bulk, shear and Young's moduli", "method": {"name": "small strains, starting from the crystal as relaxed in revPBE+D3", "program": "our DFT code", "run_in": "revPBE+D3", "as_run": ["Our DFT code strained the relaxed crystal, in revPBE+D3."], "in_general": "The cell is strained slightly along each independent direction, its atoms are relaxed, and the elastic constants are read from the stresses, in the ground state's own method and magnetic order. The moduli are Hill's means for a dense polycrystal at 0 K. They say how a perfect crystal gives at first, and nothing of when it yields or breaks. Our DFT code, VASP or ABINIT gives the forces and stresses, and our own scripts fit the constants to them. Outside our DFT code they also relax the atoms, and they correct VASP's stress for its cutoff."}, "notes": ["Our DFT code strained the relaxed crystal, in revPBE+D3."], "caution": "Some of these results are doubtful; see the notes after them.", "structure": {"cell": {"a": 9.085, "b": 5.65, "c": 7.385}, "sites": [["Ba", "4c", 0.1819, 0.25, 0.1574], ["Cr", "4c", 0.0597, 0.25, 0.6902], ["O", "4c", 0.189, 0.25, 0.5338], ["O", "4c", 0.3935, 0.25, 0.8973], ["O", "8d", 0.08, 0.0112, 0.8196]], "relaxed_in": "revPBE+D3", "starting_structure": "a calculated one from the Materials Project"}, "values": {"bulk_modulus_in_GPa": 45, "shear_modulus_in_GPa": 10, "Young's_modulus_in_GPa": 27}, "notes_on_the_results": {"notes": ["Elastic constants in GPa (atoms relaxed under strains of about 1%, x along a and y in the plane of a and b): C₁₁ = 76.5, C₁₂ = 38.6, C₁₃ = 34.9, C₂₂ = 60.9, C₂₃ = 20.8, C₃₃ = 89.6, C₄₄ = 0.5, C₅₅ = 25.6, C₆₆ = 13.2.", "A polycrystal, by Hill's mean: bulk modulus 45.3 GPa, shear modulus 9.6 GPa, Young's modulus 26.8 GPa, Poisson's ratio 0.40. The crystal is so anisotropic that the mean is only a rough guide, since Reuss's and Voigt's bounds put the shear modulus between 2.5 and 16.7 GPa. The stiffness against the strain ε₄ is so near zero that a small error could make the crystal unstable."], "on_the_method": {"caveats": ["The stiffness against the strain ε₄ is so near zero that a small error could make the crystal unstable."]}}, "run_times": {"this_calculation": ["Our DFT code, revPBE+D3 relaxation in a fixed cell for the elastic constants, 7 runs (24 atoms, 48 k-points): from 9 s (1 step) to 57 s (18 steps) on 16 vCPUs, summing to 3.8 min."]}}